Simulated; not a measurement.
{"series": "on several surfaces: first Sn(NMe₂)₄ binds at X–H and loses NMe₂ as HNMe₂; then the grafted group loses NMe₂ as HNMe₂ to another X–H; and in this step the grafted group loses NMe₂ as HNMe₂ to another X–H", "what_changes": "the surface", "about": "These values are gathered from the members' own records, and the series may have further members that aren't given here. A pair of members is compared in the methods that have both. The methods disagree on it if two put it in opposite orders, each by more than any stated margin, and it's otherwise too close to tell if one is within that margin. Signs are counted likewise. A percentage is null where the mean size is within the margin. Agreement between methods doesn't show that they're right.", "quantities": [{"quantity": "the largest rise on the whole way from the reactants to the products, any desorption included, in eV", "methods_and_checks": [{"for": ["amorphous SiO₂ with 4.1 OH per nm²"], "about": "Plane-wave PAW DFT on slabs in the DFT code, with no zero-point terms. A learned potential proposed the structures, r²SCAN+rVV10 converged them, and any other method is a single point on those. This sort of step missed our check against measurements. Against 4 measured apparent activation energies, of silanes with silica's OH and of water with Al–CH₃, with zero-point terms added, r²SCAN+rVV10 was off by 0.27 eV on average (31% of their mean size), and too low in 2. On the same structures the error was 0.26 eV (30%) in HSE06-D3(BJ), 0.28 eV (33%) in rev-vdW-DF2, 0.48 eV (56%) in RPBE. Of 5 differences over 0.3 eV between those cases, r²SCAN+rVV10 had the right sign in 3, and was off by 0.45 eV (55%) on average. One reference was measured in supercritical CO₂, and one is our slope through two measured rates. No barrier of a metal precursor, or on a nitride, was checked. As a rough test of energies, one molecule's ligand exchanges in r²SCAN+rVV10 released this share of a whole cycle's measured heat, which includes the film's condensation: 72% for Al₂O₃. RPBE has no dispersion term, so can put a state that dispersion binds, as it does a large adsorbed molecule, far too high. The methods' agreement is therefore also counted without it. A value “on a cluster” is a hybrid's on the slab, corrected to the named method on a cluster that is cut from it, and so isn't independent of that hybrid's."}, {"for": ["hydroxylated rutile SnO₂(110), with 4.7 terminal OH and 4.7 bridging OH per nm²"], "about": "Plane-wave PAW DFT on slabs in the DFT code, with no zero-point terms. A learned potential proposed the structures, r²SCAN+rVV10 converged them, and any other method is a single point on those. This sort of step missed our check against measurements. Against 4 measured apparent activation energies, of silanes with silica's OH and of water with Al–CH₃, with zero-point terms added, r²SCAN+rVV10 was off by 0.27 eV on average (31% of their mean size), and too low in 2. On the same structures the error was 0.26 eV (30%) in HSE06-D3(BJ), 0.28 eV (33%) in rev-vdW-DF2, 0.48 eV (56%) in RPBE. Of 5 differences over 0.3 eV between those cases, r²SCAN+rVV10 had the right sign in 3, and was off by 0.45 eV (55%) on average. One reference was measured in supercritical CO₂, and one is our slope through two measured rates. No barrier of a metal precursor, or on a nitride, was checked. As a rough test of energies, one molecule's ligand exchanges in r²SCAN+rVV10 released this share of a whole cycle's measured heat, which includes the film's condensation: 72% for Al₂O₃. RPBE has no dispersion term, so can put a state that dispersion binds, as it does a large adsorbed molecule, far too high. The methods' agreement is therefore also counted without it."}], "members": [{"member": "amorphous SiO₂ with 4.1 OH per nm²", "note": "Its own record lists a doubt. Its step draws two distant sites together, and its energies may be far lower at a closer pair. Its first exchange was kept to paired silanols, and so may be at another site than that exchange's own record has. It lies at whichever site of one amorphous patch its own search chose, so a difference from another member can be that of their sites.", "r²SCAN+rVV10": 1.46, "CCSD(T) on a cluster": 1.44, "HSE06-D3(BJ)": 1.4, "rev-vdW-DF2": 1.32, "RPBE": 0.81, "ωB97M-V": 1.45}, {"member": "hydroxylated rutile SnO₂(110), with 4.7 terminal OH and 4.7 bridging OH per nm²", "note": "No saddle was found. Its own record lists a doubt. A ligand on its prepared surface had taken a further hydrogen. Its largest rise ends at a product far above its lowest.", "r²SCAN+rVV10": 1.99, "HSE06-D3(BJ)": 1.96, "rev-vdW-DF2": 1.86, "RPBE": 1.03}], "agreement": {"margin": 0.03, "all methods but CCSD(T) on a cluster and RPBE": {"on_each_member's_sign": {"agree": 2, "disagree": 0}, "on_each_pair's_order": {"agree": 1, "disagree": 0}}, "all methods": {"on_each_member's_sign": {"agree": 2, "disagree": 0}, "on_each_pair's_order": {"agree": 1, "disagree": 0}}, "HSE06-D3(BJ) against r²SCAN+rVV10": {"on_each_member's_sign": {"agree": 2, "disagree": 0}, "on_each_pair's_order": {"agree": 1, "disagree": 0}, "mean_difference": -0.045, "mean_absolute_difference_as_percent_of_the_mean_size": 2.6, "mean_absolute_difference_in_changes_between_members_as_percent_of_their_mean_size": 5.7}, "rev-vdW-DF2 against r²SCAN+rVV10": {"on_each_member's_sign": {"agree": 2, "disagree": 0}, "on_each_pair's_order": {"agree": 1, "disagree": 0}, "mean_difference": -0.135, "mean_absolute_difference_as_percent_of_the_mean_size": 7.8, "mean_absolute_difference_in_changes_between_members_as_percent_of_their_mean_size": 1.9}, "RPBE against r²SCAN+rVV10": {"on_each_member's_sign": {"agree": 2, "disagree": 0}, "on_each_pair's_order": {"agree": 1, "disagree": 0}, "mean_difference": -0.805, "mean_absolute_difference_as_percent_of_the_mean_size": 46.7, "mean_absolute_difference_in_changes_between_members_as_percent_of_their_mean_size": 58.5}}}, {"quantity": "the reaction energy, in eV", "methods_and_checks": [{"for": ["amorphous SiO₂ with 4.1 OH per nm²"], "about": "Plane-wave PAW DFT on slabs in the DFT code, with no zero-point terms. A learned potential proposed the structures, r²SCAN+rVV10 converged them, and any other method is a single point on those. This sort of step missed our check against measurements. Against 4 measured apparent activation energies, of silanes with silica's OH and of water with Al–CH₃, with zero-point terms added, r²SCAN+rVV10 was off by 0.27 eV on average (31% of their mean size), and too low in 2. On the same structures the error was 0.26 eV (30%) in HSE06-D3(BJ), 0.28 eV (33%) in rev-vdW-DF2, 0.48 eV (56%) in RPBE. Of 5 differences over 0.3 eV between those cases, r²SCAN+rVV10 had the right sign in 3, and was off by 0.45 eV (55%) on average. One reference was measured in supercritical CO₂, and one is our slope through two measured rates. No barrier of a metal precursor, or on a nitride, was checked. As a rough test of energies, one molecule's ligand exchanges in r²SCAN+rVV10 released this share of a whole cycle's measured heat, which includes the film's condensation: 72% for Al₂O₃. RPBE has no dispersion term, so can put a state that dispersion binds, as it does a large adsorbed molecule, far too high. The methods' agreement is therefore also counted without it. A value “on a cluster” is a hybrid's on the slab, corrected to the named method on a cluster that is cut from it, and so isn't independent of that hybrid's."}, {"for": ["hydroxylated rutile SnO₂(110), with 4.7 terminal OH and 4.7 bridging OH per nm²"], "about": "Plane-wave PAW DFT on slabs in the DFT code, with no zero-point terms. A learned potential proposed the structures, r²SCAN+rVV10 converged them, and any other method is a single point on those. This sort of step missed our check against measurements. Against 4 measured apparent activation energies, of silanes with silica's OH and of water with Al–CH₃, with zero-point terms added, r²SCAN+rVV10 was off by 0.27 eV on average (31% of their mean size), and too low in 2. On the same structures the error was 0.26 eV (30%) in HSE06-D3(BJ), 0.28 eV (33%) in rev-vdW-DF2, 0.48 eV (56%) in RPBE. Of 5 differences over 0.3 eV between those cases, r²SCAN+rVV10 had the right sign in 3, and was off by 0.45 eV (55%) on average. One reference was measured in supercritical CO₂, and one is our slope through two measured rates. No barrier of a metal precursor, or on a nitride, was checked. As a rough test of energies, one molecule's ligand exchanges in r²SCAN+rVV10 released this share of a whole cycle's measured heat, which includes the film's condensation: 72% for Al₂O₃. RPBE has no dispersion term, so can put a state that dispersion binds, as it does a large adsorbed molecule, far too high. The methods' agreement is therefore also counted without it."}], "members": [{"member": "amorphous SiO₂ with 4.1 OH per nm²", "note": "Its own record lists a doubt. Its step draws two distant sites together, and its energies may be far lower at a closer pair. Its first exchange was kept to paired silanols, and so may be at another site than that exchange's own record has. It lies at whichever site of one amorphous patch its own search chose, so a difference from another member can be that of their sites.", "r²SCAN+rVV10": 0.59, "CCSD(T) on a cluster": 0.55, "HSE06-D3(BJ)": 0.65, "rev-vdW-DF2": 0.6, "RPBE": 0.23, "ωB97M-V": 0.5}, {"member": "hydroxylated rutile SnO₂(110), with 4.7 terminal OH and 4.7 bridging OH per nm²", "note": "Its own record lists a doubt. A ligand on its prepared surface had taken a further hydrogen. Its largest rise ends at a product far above its lowest.", "r²SCAN+rVV10": 1.06, "HSE06-D3(BJ)": 1.07, "rev-vdW-DF2": 0.96, "RPBE": 0.16}], "agreement": {"margin": 0.03, "all methods but CCSD(T) on a cluster and RPBE": {"on_each_member's_sign": {"agree": 2, "disagree": 0}, "on_each_pair's_order": {"agree": 1, "disagree": 0}}, "all methods": {"on_each_member's_sign": {"agree": 2, "disagree": 0}, "on_each_pair's_order": {"agree": 0, "disagree": 1}}, "HSE06-D3(BJ) against r²SCAN+rVV10": {"on_each_member's_sign": {"agree": 2, "disagree": 0}, "on_each_pair's_order": {"agree": 1, "disagree": 0}, "mean_difference": 0.035, "mean_absolute_difference_as_percent_of_the_mean_size": 4.2, "mean_absolute_difference_in_changes_between_members_as_percent_of_their_mean_size": 10.6}, "rev-vdW-DF2 against r²SCAN+rVV10": {"on_each_member's_sign": {"agree": 2, "disagree": 0}, "on_each_pair's_order": {"agree": 1, "disagree": 0}, "mean_difference": -0.045, "mean_absolute_difference_as_percent_of_the_mean_size": 6.7, "mean_absolute_difference_in_changes_between_members_as_percent_of_their_mean_size": 23.4}, "RPBE against r²SCAN+rVV10": {"on_each_member's_sign": {"agree": 2, "disagree": 0}, "on_each_pair's_order": {"agree": 0, "disagree": 1}, "mean_difference": -0.63, "mean_absolute_difference_as_percent_of_the_mean_size": 76.4, "mean_absolute_difference_in_changes_between_members_as_percent_of_their_mean_size": 114.9}}}]}